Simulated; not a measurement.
{"formula": "EuPaP2", "space_group": "R-3m", "property": "relaxed structure and formation energy", "method": {"name": "r²SCAN", "program": "dft", "known_error": "On compounds of Pa to Cm in our tests, with or without rVV10, it missed over 50 measured formation enthalpies by 0.07 to 0.08 eV per atom and 147 volumes by 2.2% on average. Its competing phases and elements may have used any of our builds. Put on one zero, their energies agreed within 0.13 meV per atom in nine of ten, but about one magnetic run in fifty ended in another state."}, "notes": ["A learned potential took the relaxation's first steps, and DFT finished it. No distortion of lower symmetry was looked for, except any that an order of spins or orbitals brings, so the crystal may be unstable against one.", "The values with spin–orbit coupling rest on a further run, with no atom moved and the spins started along c. All the others leave it out. With Pa to Cm we haven't tested the coupling's effect on the formation energy against measurement, and it can differ much between functionals and between programs.", "The hull is built from a list of measured and predicted phases of these elements, in the same method. Most of those were relaxed by a learned potential and then loosely by DFT, which in a few left the potential's cell as it was.", "In our tests the cohesive energies of Th to Cm missed by up to 1 eV per atom.", "The states at the Fermi level are averaged over about 0.1 eV.", "Our list of phases has no other structure of this formula, so none was compared.", "Few compounds of Pa have been made, so a missing competing phase is likelier than usual.", "r²SCAN can make the volume of a compound of divalent Eu 5% too small.", "Protactinium has no stable isotope, so this crystal is radioactive.", "r²SCAN can choose the wrong magnetic order in a metal."], "caution": "Some of these results are doubtful; see the notes after them.", "values": {"formation_energy_eV_per_atom": -1.512, "energy_above_hull_meV_per_atom": 6, "cohesive_energy_eV_per_atom": 5.34, "band_gap_eV": 0.0, "states_at_fermi_level_per_eV_per_atom": 0.87, "unenhanced_sommerfeld_coefficient_mJ_per_K2_per_mol_of_atoms": 2.04, "density_g_per_cm3": 7.67, "volume_Å3_per_atom": 24.09, "magnetic_order": "antiferromagnetic", "kind_of_order_is_decided_in_this_method": true, "net_moment_μB_per_formula_unit": 0.0, "formation_energy_with_spin_orbit_eV_per_atom": -1.539, "band_gap_with_spin_orbit_eV": 0.0, "states_at_fermi_level_with_spin_orbit_per_eV_per_atom": 1.14, "dimensions_of_bonding": 3, "is_polar": false, "nearest_neighbours_Å": {"Pa–P": 2.81, "Eu–P": 2.97}, "neighbours": {"Eu": "6 P at 2.97 Å [EuP₆ octahedron, angles 86 to 94°]", "Pa": "6 P at 2.81 Å [PaP₆ octahedron, angles 87 to 93°]", "P": "3 Pa at 2.81 Å and 3 Eu at 2.97 Å"}, "lowest_mixture_of_other_formulas": [{"formula": "Eu2PaP3", "space_group": "C2/m", "share_of_atoms": 0.75, "formation_energy_eV_per_atom": -1.538, "structure_is_by_analogy": true}, {"formula": "PaP", "space_group": "Fm-3m", "share_of_atoms": 0.25, "formation_energy_eV_per_atom": -1.461, "structure_is_by_analogy": true}], "energy_above_that_mixture_meV_per_atom": 6}, "structure": {"cell": {"a": 4.072, "c": 20.129}, "sites": [["Eu", "3a", 0, 0, 0], ["Pa", "3b", 0, 0, 0.5], ["P", "6c", 0, 0, 0.2428]], "relaxed_in": "r²SCAN", "before_relaxation": {"source": "a calculated one from the Alexandria database", "space_group": "R-3m", "cell": {"a": 4.072, "c": 20.061}, "sites": [["Eu", "3a", 0, 0, 0], ["Pa", "3b", 0, 0, 0.5], ["P", "6c", 0, 0, 0.2426]]}}, "notes_on_the_results": {"notes": ["Through its 6 P, Eu shares edges with 6 Eu and 6 Pa, and corners with 6 Pa. Through its 6 P, Pa shares edges with 6 Eu and 6 Pa, and corners with 6 Eu.", "The formation energy is relative to distorted bcc Eu (antiferromagnetic in r²SCAN), tetragonal Pa and black P (measured enthalpies usually start from red P or else from white P, which lies higher).", "The relaxed crystal is itself among the listed phases, one from Alexandria.", "It has no gap, as the valence and conduction bands overlap, by at least 0.23 eV. r²SCAN puts europium's filled 4f states too high, which often closes a gap. In that functional the crystal's electrons nearly fill whole bands, so the real one may well be a semiconductor. DFT can miss strong correlation in the 5f bands of protactinium, so the real states at the Fermi level may be quite different.", "Spin–orbit coupling's change in the states at the Fermi level is so large that it may come from a sharp peak in the density of states, and is then unreliable."]}, "run_times": {"relaxation_and_ground_state": ["The learned potential PET-OMat, first guess at the structure, which DFT may not use (4 atoms): 5 s on 4 vCPUs (AMD EPYC).", "r²SCAN single point, 5 runs (spin-polarised): from 6 s (4 atoms, 108 k-points) to 13 s (4 atoms, 512 k-points, light settings) on 4 vCPUs (Intel Xeon), summing to 48 s.", "r²SCAN single point, 5 runs (spin-polarised): from 7 s (8 atoms, 196 k-points, light settings) to 23 s (16 atoms, 108 k-points, light settings) on 16 vCPUs (Intel Xeon), summing to 86 s.", "r²SCAN relaxation, 2 runs (4 atoms, spin-polarised): 11 s (500 k-points, 5 steps) and 16 s (2,048 k-points, 4 steps) on 16 vCPUs (Intel Xeon).", "r²SCAN single point with band energies (8 atoms, 1,024 k-points, bands at 111 k-points, spin-polarised): 32 s on 16 vCPUs (Intel Xeon).", "r²SCAN single point with density of states (8 atoms, 98 k-points, 784-point k-mesh for the density of states, spin-polarised): 11 s on 16 vCPUs (Intel Xeon).", "r²SCAN+SOC single point with density of states (8 atoms, 98 k-points, 784-point k-mesh for the density of states): 36 s on 16 vCPUs (Intel Xeon).", "Together these used 55 vCPU-minutes."]}}